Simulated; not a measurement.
{"formula": "LaAg2Sn2", "space_group": "C2/m", "property": "optical response and colour of a metal", "method": {"name": "r²SCAN", "program": "dft", "known_error": "In our tests on 21 metals, its reflectance near 633 nm missed the measured one by 4 percentage points in the median, but by 19 to 28 in copper, TiN and AuAl₂, and in an earlier test by 38 in VN."}, "notes": ["The spectrum is that of independent particles, without local fields or spin–orbit coupling. The free electrons' damping isn't calculated, but taken as 0.1 eV. The transitions between bands are smeared by 0.1 eV, and their lifetimes, which would smooth peaks and dips, are left out.", "A reflectance is a flat surface's at normal incidence, and the colour is that of its mirror reflection in daylight. They and ε are means over polarisations. The film is free-standing and has that mean ε, and the sunlight is AM1.5G. The sphere is far smaller than the wavelength, and a value for a range is a mean over photon energy.", "r²SCAN puts the filled d bands of Ag too high, so any transitions from them begin too low, in a true metal by some tenths of an eV. r²SCAN misplaces the f levels of La, so the transitions from or to them are unreliable.", "The lowest plasmon is taken as the first energy at which ε₁ rises through zero with an ε₂ under 2, or under 5 if that zero is sharp. The strongest peak of energy loss can lie far higher. Over 8 eV ε₁ often grazes zero, so the plasmon can be many eV wide, and another zero could have counted. Its energy hasn't been tested against measurement."], "caution": "The crystal's structure or ground state is in some doubt; see the notes after the results.", "structure": {"cell": {"a": 11.775, "b": 4.706, "c": 9.645, "beta": 113.03}, "sites": [["La", "4i", 0.1909, 0, 0.1843], ["Ag", "4i", 0.0712, 0, 0.7626], ["Ag", "4i", 0.438, 0, 0.6082], ["Sn", "4i", 0.1693, 0, 0.5411], ["Sn", "4i", 0.4222, 0, 0.078]], "relaxed_in": "r²SCAN", "starting_structure": "a calculated one from the Alexandria database"}, "values": {"unscreened_plasma_energy_of_free_electrons_eV": 3.71, "least_unscreened_plasma_energy_over_polarisations_eV": 2.98, "polarisation_of_plasmon_and_onset": "in the direction in which the crystal conducts best", "lowest_plasmon_eV": 12.13, "interband_onset_eV": null, "reflectance_percent": {"450 nm": 53, "550 nm": 53, "633 nm": 55, "650 nm": 55}, "permittivity_at_633_nm": {"ε1": 0.51, "ε2": 22}, "interband_ε2": {"0.5 eV": 39, "0.75 eV": 28, "1 eV": 26, "1.25 eV": 27, "1.5 eV": 26, "2 eV": 21, "3 eV": 14, "5 eV": 6.5}, "colour_CIELAB": {"L*": 78, "a*": 1, "b*": 0, "C*": 1}, "sunlight_absorbed_by_an_opaque_piece_percent": 44, "daylight_through_a_10_nm_film_percent": 23, "width_of_hyperbolic_range_eV": 0.0, "absorption_of_a_small_sphere_in_water_um2_per_um3": {"400 to 700 nm": 15, "700 to 1350 nm": 5.2}, "mean_interband_ε2_from_800_to_2500_nm": 28}, "ground_state": {"method": "r²SCAN", "program": "dft", "energy_above_hull_meV_per_atom": 32, "magnetic_order": "none"}, "notes_on_the_results": {"notes": ["The free electrons' plasma energy is 3.71 eV (4.1 along b, 3.9 along a and 3.0 perpendicular to the ab plane). The plasmon is given for light polarised in the direction in which the crystal conducts best. That polarisation's ε₁ first rises through zero at 1.08 eV, but with an ε₂ of 24 that is too damped to count as a plasmon. The lowest zero that is sharp, or has little loss, is the plasmon at 12.13 eV.", "For light polarised in the direction in which the crystal conducts best, the ε₂ of the transitions between bands is already over 1 at 0.3 eV, the lowest energy that is looked at, so no onset is given. A clear window, in which it stays under 1 just above the plasmon, is looked for only where the plasmon lies under 5 eV.", "At 633 nm, by axis, ε is −2.3 + 24i at 3° from a, −0.64 + 20i along b and 4.5 + 22i nearly perpendicular to the ab plane. Depending on the polarisation, the reflectance runs from 52 to 58%, a contrast of 6 points.", "The absorption of a small sphere of it in water has no strong, clear peak between 0.5 and 5 eV, but rises to 81 μm² per μm³ by 5 eV. The sphere's plasmon needs ε₁ near −3.5 and a small ε₂.", "From 1.46 eV to 2.87 eV, ε₁ is negative for one polarisation and positive for another, and that is the widest of several such stretches. But to count as hyperbolic it has to be larger in size than ε₂ in both, and no such range is 0.05 eV wide. Within that stretch it comes nearest at 2.06 eV, where ε is −3.9 + 23i along a and 3.4 + 20i perpendicular to the ab plane.", "The remaining notes are on the crystal's structure and ground state.", "Another structure of this formula, one built by analogy with a form of LaAg₂Ge₂, in space group I4/mmm, lies 32 meV per atom below the crystal."]}, "run_times": {"this_property": ["r²SCAN single point with independent-particle optics (10 atoms, 240 k-points, 120-point k-mesh for the optics, 171 bands, k·p interpolation between the k-points): 3.4 min on 4 vCPUs (Intel Xeon)."]}}